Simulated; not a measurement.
{"material": "Hf0.5Zr0.5O2 with Y on 12.5% of the cation sites and Ta on 12.5% of the cation sites, stress-free", "series": ["Hf0.5Zr0.5O2 with 4 X on cation sites and 4 Ta on cation sites, in a cell of 32 formula units, stress-free: the element X changes", "Hf0.5Zr0.5O2 with n Y on cation sites and n Ta on cation sites, in a cell of 32 formula units, stress-free: the number n changes", "Fluorite oxides with 4 Y on cation sites and 4 Ta on cation sites, in a cell of 32 formula units, stress-free: the host changes"], "method": "Plane-wave PAW DFT in our DFT code, with static nuclei, in a neutral periodic cell of 32 formula units, Hf12Zr12Y4Ta4O64. Structures were searched with the learned potential PET-MAD, which also proposed the steps, and relaxed on r²SCAN+rVV10's forces at the k-point (¼, ¼, ¼). Values in r²SCAN, PBEsol and LDA are each relaxed again in that functional, on its own lattice, and HSE06's are single points on the r²SCAN+rVV10 structures. Energies, gaps and charges are taken on four k-points that include Γ, after a search for lower electronic states, which also tries spin in the main method, and in the others if the gap is narrow. A gap is between the last filled and the first empty level there, a defect's included. The smooth cutoff is centred at 570 eV, or 510 eV in HSE06. The cell's edges are free and its angles held. The polar phase's long axis is a, its polar and spacer layers alternate along b, and its polar axis is c. Space groups are those of the pure oxides. The starting state was tested for a plateau by relaxing its atoms further, towards 0.001 eV/Å, and then its cell if they moved, and any fall of over 0.5 meV per formula unit was kept. The reversed states and any minimum on a route weren't tested so. The cations are in one fixed quasi-random arrangement. Coordinations are Hoppe's effective ones, with their weighted bond lengths. The dopants' and vacancies' sites aren't searched again in the reversed state, so it can differ in energy. Uniform reversal is a climbing elastic band on which the rows of anions along c are held in step, as is the ions' net shift along a and b. The atoms are otherwise free. A barrier is its top over the starting state. That top wasn't tested for a second unstable direction, so a lower way may lie beside it. The polarisation is half the charge that a reversal moves along c, by Berry phases. Those phases, and the images' and the reversed state's energies, are at (¼, ¼, ¼). The steepest slope is the field along c at which the band's own path would run downhill throughout. Nothing is relaxed in a field, so it only estimates the intrinsic coercive field. Real films switch by nuclei and moving walls, at lower fields. The free path holds no atoms, and its barrier depends on the cell's size. It was searched with PET-MAD, on which its way between the saddles rests. The other methods have only the saddle that is highest in the main one.", "known_errors": ["The checks against measurements give mean differences, for r²SCAN+rVV10 unless another method is named. Our marks were set beforehand. A value's is in brackets, and changes between compositions or stresses have to be within 50% of their size, with 80% going the right way.", "The polarisation by the tetragonal route, against spontaneous ones inferred from Y-doped HfO2 films: 12% off on 3 values (mark 20%). This met our marks.", "That polarisation, against √3 times the remanent one of (111) HfO2 films with Ce, Y or Zr: 2.1 times as large on 5 values (mark 20%); the changes are 46% off; 2 of 2 go the right way. This missed our marks. A remanent value counts only the part of a film that is polar and switches.", "The steepest slope of a uniform reversal's energy against its polarisation, on the route where it's least, against the coercive fields along c of (111) HfO2 films with Ce, Y or Zr: 7.7 times as large on 5 values (mark 50%). This missed our marks. Films switch by nuclei and moving walls.", "Barriers have no measured values. Other dopants weren't checked, nor the effects of vacancies or strain.", "VASP's r²SCAN+rVV10 differs by 4% on 22 barriers (of 74 meV per formula unit on average).", "In undoped crystals, on 24 barriers (of 106 meV per formula unit on average), the differences from the RPA are 5% for r²SCAN+rVV10, 7% for r²SCAN, 5% for PBEsol, 9% for LDA and 12% for HSE06.", "The free path is searched twice, the second time harder, and the lower sound one is kept. ", "Our DFT code warns that the Berry phases' mesh is coarse, but 2×2×4 k-points changed 15 polarisations by 0.3% at most.", "Another quasi-random arrangement of the dopants changed 48 uniform barriers by 11% on average, and 37 meV per formula unit at most."], "starting_state": {"r²SCAN+rVV10": {"a_b_c_A": [5.261, 5.058, 5.084], "volume_per_cation_site_A3": 33.82, "by_element": {"Y": {"coordination": 6.7, "bond_A": 2.257, "bader_charge_e": 2.25}, "Hf": {"coordination": 6.7, "bond_A": 2.134, "bader_charge_e": 2.73}, "Zr": {"coordination": 6.7, "bond_A": 2.145, "bader_charge_e": 2.69}, "Ta": {"coordination": 6.4, "bond_A": 2.04, "bader_charge_e": 3.03}, "O": {"coordination": 3.3, "bond_A": 2.132, "bader_charge_e": -1.35}}, "mean_anion_shifts_from_fluorite_A": {"tetragonal_along_a": 0.354, "polar_along_c": 0.284, "antipolar_along_c": 0.28}}, "gap_eV": {"r²SCAN+rVV10": 4.08, "HSE06": 5.2}}, "uniform_reversal": {"by the tetragonal structure": {"motion": "The threefold oxygens go back through their fluorite sites, and the same layers end polar.", "barrier_meV_per_formula_unit": {"r²SCAN+rVV10": 41.9, "r²SCAN": 39.2, "PBEsol": 41.5, "LDA": 41.4, "HSE06": 38.4}, "polarisation_uC_per_cm2": {"r²SCAN+rVV10": 52.7, "r²SCAN": 50.2, "PBEsol": 53.2, "LDA": 55.6}, "steepest_slope_as_a_field_there_and_back_MV_per_cm": {"r²SCAN+rVV10": [10.4, 11.5], "r²SCAN": [9.2, 10.8], "PBEsol": [11.1, 12.1], "LDA": [11.1, 11.7]}, "reversed_state's_energy_meV_per_formula_unit": {"r²SCAN+rVV10": -3.3, "r²SCAN": -3.5, "PBEsol": -2.9, "LDA": -3.0}, "r²SCAN+rVV10": {"band": "It began as a straight one by the undistorted tetragonal structure, since a band by way of the relaxed tetragonal minimum was higher.", "anions'_mean_travel_against_the_cations_A": 0.566, "effective_charge_of_an_anion_over_that_travel_e": -1.97, "images": {"charge_switched_uC_per_cm2": [0.0, 7.0, 13.9, 21.8, 31.2, 41.7, 54.0, 65.3, 75.3, 84.2, 91.5, 98.4, 105.5], "energy_meV_per_formula_unit": [0.0, 6.2, 20.5, 35.4, 41.9, 36.7, 29.8, 36.4, 41.4, 34.7, 19.0, 3.4, -3.3], "largest_force_left_eV_per_A": 0.06}}, "top": {"r²SCAN+rVV10": {"a_b_c_A": [5.256, 5.096, 5.083], "volume_per_cation_site_A3": 34.03, "by_element": {"Y": {"coordination": 7.2, "bond_A": 2.285, "bader_charge_e": 2.26}, "Hf": {"coordination": 6.3, "bond_A": 2.122, "bader_charge_e": 2.73}, "Zr": {"coordination": 6.4, "bond_A": 2.142, "bader_charge_e": 2.7}, "Ta": {"coordination": 5.1, "bond_A": 1.975, "bader_charge_e": 3.02}, "O": {"coordination": 3.0, "bond_A": 2.119, "bader_charge_e": -1.35}}, "mean_anion_shifts_from_fluorite_A": {"tetragonal_along_a": 0.302, "polar_along_c": 0.108, "antipolar_along_c": 0.084}}, "gap_eV": {"r²SCAN+rVV10": 4.28, "HSE06": 5.43}}}, "with the layers changing roles": {"motion": "The spacer layers turn polar as the polar ones turn into spacers. Halfway is the Pbcn structure, or the tetragonal one where the antipolar shift vanishes.", "barrier_meV_per_formula_unit": {"r²SCAN+rVV10": 72.2, "r²SCAN": 44.0, "PBEsol": 73.4, "HSE06": 32.0}, "HSE06_along_the_band": {"about": "The r²SCAN+rVV10 top is image 4, where the start is 0. HSE06 was run on each inner image whose r²SCAN+rVV10 energy over the start is positive and exceeds 80% of HSE06's at that top, and its highest counts as its top. Its own path wasn't relaxed.", "energy_by_image_meV_per_formula_unit": {"2": 21.0, "3": 32.0, "4": 25.6, "5": 9.4, "6": -3.1, "7": 6.3, "8": 18.7, "9": 26.2, "10": 16.2}}, "another_way": "In r²SCAN+rVV10 this band keeps an antipolar shift halfway, as the Pbcn structure does. A second band to the same state, begun by the tetragonal structure, has a barrier of 41.5 meV per formula unit. So this route's other values aren't for the lowest way to that state.", "polarisation_uC_per_cm2": {"r²SCAN+rVV10": 52.6, "r²SCAN": 50.1, "PBEsol": 53.2, "LDA": 55.6}, "steepest_slope_as_a_field_there_and_back_MV_per_cm": {"r²SCAN+rVV10": [12.3, 13.3], "r²SCAN": [8.6, 11.4], "PBEsol": [12.4, 13.3]}, "reversed_state's_energy_meV_per_formula_unit": {"r²SCAN+rVV10": -8.2, "r²SCAN": -8.3, "PBEsol": -7.4, "LDA": -7.2}, "no_field": "In LDA the band takes another way, or is too irregular for one.", "antipolar_shift_near_halfway_A": {"r²SCAN+rVV10": 0.38, "r²SCAN": 0.39, "PBEsol": 0.38, "LDA": 0.01}, "r²SCAN+rVV10": {"anions'_mean_travel_against_the_cations_A": 0.567, "effective_charge_of_an_anion_over_that_travel_e": -1.96, "images": {"charge_switched_uC_per_cm2": [0.0, 10.2, 21.3, 32.4, 42.5, 48.5, 52.7, 56.8, 62.0, 72.5, 83.5, 94.8, 105.3], "energy_meV_per_formula_unit": [0.0, 11.8, 38.7, 63.5, 72.2, 68.3, 64.8, 66.6, 68.8, 60.3, 35.9, 5.2, -8.2], "largest_force_left_eV_per_A": 0.04}}, "top": {"r²SCAN+rVV10": {"a_b_c_A": [5.562, 5.032, 5.159], "volume_per_cation_site_A3": 36.1, "by_element": {"Y": {"coordination": 5.9, "bond_A": 2.232, "bader_charge_e": 2.26}, "Hf": {"coordination": 5.7, "bond_A": 2.082, "bader_charge_e": 2.73}, "Zr": {"coordination": 5.7, "bond_A": 2.1, "bader_charge_e": 2.7}, "Ta": {"coordination": 5.5, "bond_A": 1.979, "bader_charge_e": 3.04}, "O": {"coordination": 2.8, "bond_A": 2.082, "bader_charge_e": -1.35}}, "mean_anion_shifts_from_fluorite_A": {"tetragonal_along_a": 0.492, "polar_along_c": 0.061, "antipolar_along_c": 0.314}}, "gap_eV": {"r²SCAN+rVV10": 4.57, "HSE06": 5.72}}}, "across the cation planes": {"motion": "The threefold oxygens go on through a plane of cations, by the Pbcm structure. That moves charge the opposite way to the other two routes.", "barrier_meV_per_formula_unit": {"r²SCAN+rVV10": 136.1, "r²SCAN": 147.3, "PBEsol": 138.5, "LDA": 136.8, "HSE06": 165.6}, "polarisation_uC_per_cm2": {"r²SCAN+rVV10": 67.5, "r²SCAN": 69.2, "PBEsol": 67.3, "LDA": 66.8}, "steepest_slope_as_a_field_there_and_back_MV_per_cm": {"r²SCAN+rVV10": [15.4, 16.0], "r²SCAN": [16.4, 16.9], "PBEsol": [16.2, 17.1], "LDA": [16.6, 17.8]}, "reversed_state's_energy_meV_per_formula_unit": {"r²SCAN+rVV10": 0.1, "r²SCAN": 0.2, "PBEsol": 0.0, "LDA": 0.0}, "r²SCAN+rVV10": {"anions'_mean_travel_against_the_cations_A": 0.703, "effective_charge_of_an_anion_over_that_travel_e": -2.03, "images": {"charge_switched_uC_per_cm2": [0.0, 8.0, 17.7, 30.7, 47.2, 65.9, 85.2, 101.8, 115.7, 126.6, 134.9], "energy_meV_per_formula_unit": [0.0, 8.5, 34.2, 76.4, 119.7, 135.9, 122.2, 84.1, 38.3, 8.6, 0.1], "largest_force_left_eV_per_A": 0.04}}, "top": {"r²SCAN+rVV10": {"a_b_c_A": [5.28, 4.997, 5.023], "volume_per_cation_site_A3": 33.13, "by_element": {"Y": {"coordination": 6.8, "bond_A": 2.277, "bader_charge_e": 2.24}, "Hf": {"coordination": 6.3, "bond_A": 2.123, "bader_charge_e": 2.72}, "Zr": {"coordination": 6.1, "bond_A": 2.128, "bader_charge_e": 2.67}, "Ta": {"coordination": 6.0, "bond_A": 2.012, "bader_charge_e": 3.01}, "O": {"coordination": 3.0, "bond_A": 2.107, "bader_charge_e": -1.34}}, "mean_anion_shifts_from_fluorite_A": {"tetragonal_along_a": 0.367, "polar_along_c": 0.619, "antipolar_along_c": 0.619}}, "gap_eV": {"r²SCAN+rVV10": 3.99, "HSE06": 5.07}}}}, "easiest_uniform_route": {"r²SCAN+rVV10": "with the layers changing roles or by the tetragonal structure (within 2 meV)", "note": "r²SCAN+rVV10 counts the second band with the layers changing roles. The other methods have only the first bands."}, "lowest_free_path_found": {"search": "PET-MAD relaxed 14 paths, towards 3 reversed states. The one that was kept, by its r²SCAN+rVV10 top, began as the route by the tetragonal structure, taken as a moving front. It has 3 high summits in PET-MAD, of which r²SCAN+rVV10 refined 1. No path began from the second, lower band with the layers changing roles, which might have led to a lower one.", "barrier_meV_per_formula_unit": {"r²SCAN+rVV10": 29.6, "r²SCAN": 24.3, "PBEsol": 30.1, "LDA": 30.6, "HSE06": 23.0}, "r²SCAN+rVV10": {"barrier_eV_per_cell": 0.95, "barrier_over_the_lowest_uniform_one": 0.71, "rows_of_oxygen_at_the_top": {"under a fifth of the way": 3, "on their way": 5, "over four fifths of the way": 0}}, "top": {"r²SCAN+rVV10": {"a_b_c_A": [5.275, 5.083, 5.098], "volume_per_cation_site_A3": 34.17, "by_element": {"Y": {"coordination": 7.2, "bond_A": 2.292, "bader_charge_e": 2.26}, "Hf": {"coordination": 6.4, "bond_A": 2.125, "bader_charge_e": 2.73}, "Zr": {"coordination": 6.4, "bond_A": 2.138, "bader_charge_e": 2.69}, "Ta": {"coordination": 5.3, "bond_A": 1.979, "bader_charge_e": 3.02}, "O": {"coordination": 3.1, "bond_A": 2.119, "bader_charge_e": -1.35}}, "mean_anion_shifts_from_fluorite_A": {"tetragonal_along_a": 0.32, "polar_along_c": 0.127, "antipolar_along_c": 0.134}}, "gap_eV": {"r²SCAN+rVV10": 4.35, "HSE06": 5.48}}}, "changes": {"from": "Hf0.5Zr0.5O2, stress-free", "the barrier to uniform reversal by the tetragonal structure, in meV per formula unit": {"r²SCAN+rVV10": -20.3, "r²SCAN": -21.9, "PBEsol": -17.7, "LDA": -15.5, "HSE06": -21.0, "methods_agree_on_the_sign": "yes"}, "the barrier to uniform reversal with the layers changing roles, in meV per formula unit": {"r²SCAN+rVV10": -26.1, "r²SCAN": -26.1, "PBEsol": -23.9, "HSE06": -22.3, "methods_agree_on_the_sign": "yes among these, but there is no value in LDA"}, "the barrier to uniform reversal across the cation planes, in meV per formula unit": {"r²SCAN+rVV10": -12.1, "r²SCAN": -14.5, "PBEsol": -13.9, "LDA": -11.5, "HSE06": -15.9, "methods_agree_on_the_sign": "yes"}, "the barrier on the lowest free path found, in meV per formula unit": {"r²SCAN+rVV10": -27.2, "r²SCAN": -37.1, "PBEsol": -26.2, "LDA": -25.3, "methods_agree_on_the_sign": "yes", "note": "The two paths lead to different reversed states, by different routes, which the methods can rank differently."}, "the polarisation that reverses by the tetragonal structure, in μC/cm²": {"r²SCAN+rVV10": -1.1, "r²SCAN": -1.8, "PBEsol": -1.3, "LDA": -1.1, "methods_agree_on_the_sign": "yes"}, "the polarisation that reverses across the cation planes, in μC/cm²": {"r²SCAN+rVV10": 0.2, "r²SCAN": 0.7, "PBEsol": 0.3, "LDA": 0.1, "methods_agree_on_the_sign": "too close to tell"}}, "r²SCAN+rVV10_structure_at_the_top_by_the_tetragonal_structure": {"cell_A": [[10.512, 0.0, 0.0], [0.0, 10.191, 0.0], [0.0, 0.0, 10.166]], "fractional_positions": {"Y": "0.0020 0.0048 0.0193; 0.4973 0.2487 0.2629; 0.5075 0.4930 0.5181; 0.7539 0.7606 0.0126", "Hf": "0.0112 0.0003 0.5094; 0.9998 0.2445 0.7610; 0.0074 0.4979 0.5095; 0.9991 0.7504 0.2615; 0.2637 0.2419 0.5087; 0.2573 0.7450 0.5078; 0.4886 0.2467 0.7612; 0.5061 0.5112 0.0075; 0.4996 0.7477 0.2581; 0.7587 0.9981 0.7666; 0.7548 0.2548 0.0096; 0.7580 0.2341 0.5138", "Zr": "0.9990 0.2482 0.2674; 0.0001 0.5040 0.0129; 0.9907 0.7481 0.7610; 0.2486 0.0042 0.2571; 0.2409 0.0023 0.7631; 0.2553 0.2444 0.0080; 0.2412 0.5034 0.7634; 0.2529 0.7538 0.0190; 0.5098 0.0134 0.0103; 0.5112 0.9972 0.5107; 0.7433 0.0084 0.2594; 0.7569 0.7394 0.5082", "Ta": "0.2406 0.4987 0.2630; 0.4784 0.7532 0.7657; 0.7339 0.5045 0.2581; 0.7564 0.4947 0.7559", "O": "0.1447 0.1357 0.1434; 0.1109 0.1324 0.3901; 0.1484 0.1299 0.6368; 0.1134 0.1419 0.8859; 0.0834 0.3928 0.1609; 0.1596 0.3867 0.3969; 0.0919 0.3846 0.6520; 0.1603 0.3933 0.9087; 0.1561 0.6218 0.1440; 0.1007 0.6276 0.3867; 0.1494 0.6312 0.6360; 0.0948 0.6365 0.8939; 0.1114 0.8719 0.1584; 0.1649 0.8888 0.4107; 0.0837 0.8906 0.6605; 0.1603 0.8865 0.9052; 0.3860 0.1203 0.1329; 0.3587 0.1008 0.3959; 0.4002 0.1182 0.6371; 0.3583 0.1191 0.8860; 0.3277 0.3768 0.1557; 0.3953 0.3546 0.4097; 0.3413 0.3640 0.6596; 0.4136 0.3665 0.9082; 0.4007 0.6215 0.1391; 0.3419 0.6087 0.3825; 0.3988 0.6283 0.6480; 0.3449 0.6232 0.8913; 0.3542 0.8685 0.1511; 0.4168 0.8470 0.4096; 0.3335 0.8628 0.6541; 0.4054 0.8680 0.8960; 0.6455 0.1286 0.1305; 0.6152 0.1282 0.3946; 0.6526 0.1054 0.6365; 0.6045 0.1614 0.8950; 0.5934 0.3956 0.1462; 0.6703 0.3815 0.3922; 0.6084 0.3616 0.6598; 0.6708 0.4166 0.9063; 0.6465 0.6269 0.1430; 0.6076 0.6329 0.3837; 0.6631 0.6080 0.6430; 0.5851 0.6550 0.8851; 0.5983 0.8848 0.1538; 0.6666 0.8856 0.4066; 0.5805 0.8552 0.6525; 0.6489 0.9132 0.9011; 0.8846 0.1467 0.1421; 0.8615 0.1015 0.3947; 0.9019 0.1196 0.6376; 0.8523 0.1282 0.8851; 0.8348 0.3894 0.1525; 0.9155 0.3447 0.4192; 0.8439 0.3632 0.6576; 0.9120 0.3621 0.9035; 0.9009 0.6300 0.1407; 0.8475 0.5938 0.3874; 0.9023 0.6105 0.6380; 0.8469 0.6088 0.8794; 0.8607 0.8830 0.1646; 0.9207 0.8405 0.4199; 0.8323 0.8564 0.6525; 0.8990 0.8698 0.8887"}}, "notes_on_the_results": {"doubts": ["In LDA the band with the layers changing roles settled on another way than in r²SCAN+rVV10, so its top (41.0 meV per formula unit) isn't counted as this route's barrier."]}, "run_times": ["tighter r²SCAN+rVV10 relaxations of the phases in our DFT code, 13 runs (96 atoms): 66 to 268 s each on 8 vCPUs (AMD EPYC, Intel Xeon).", "one route's r²SCAN+rVV10 relaxations and elastic bands in our DFT code, with starts and steps from PET-MAD, 5 runs (96 atoms): 716 to 1,481 s each on 8 vCPUs (AMD EPYC).", "a search for paths with PET-MAD, and its r²SCAN+rVV10 saddles in our DFT code, 2 runs (96 atoms): 1,429 to 2,482 s each on 16 vCPUs (AMD EPYC).", "r²SCAN+rVV10 single points in our DFT code, with a search for lower electronic states and Bader charges (96 atoms): 1,017 s on 16 vCPUs (AMD EPYC).", "the phases, bands and saddle relaxed again in r²SCAN, in our DFT code, with steps from PET-MAD (96 atoms): 2,827 s on 8 vCPUs (AMD EPYC).", "tighter r²SCAN relaxations of the phases in our DFT code (96 atoms): 355 s on 8 vCPUs (AMD EPYC).", "r²SCAN single points in our DFT code, with a search for lower electronic states (96 atoms): 519 s on 16 vCPUs (AMD EPYC).", "the phases, bands and saddle relaxed again in PBEsol, in our DFT code, with steps from PET-MAD (96 atoms): 1,599 s on 8 vCPUs (AMD EPYC).", "tighter PBEsol relaxations of the phases in our DFT code (96 atoms): 210 s on 8 vCPUs (AMD EPYC).", "PBEsol single points in our DFT code, with a search for lower electronic states (96 atoms): 77 s on 16 vCPUs (AMD EPYC).", "the phases, bands and saddle relaxed again in LDA, in our DFT code, with steps from PET-MAD (96 atoms): 3,275 s on 8 vCPUs (AMD EPYC).", "tighter LDA relaxations of the phases in our DFT code (96 atoms): 152 s on 8 vCPUs (AMD EPYC).", "LDA single points in our DFT code, with a search for lower electronic states (96 atoms): 93 s on 16 vCPUs (AMD EPYC).", "HSE06 single points in our DFT code, with a search for lower electronic states (96 atoms): 74 s on one H200.", "r²SCAN+rVV10 single points in our DFT code, with a search for lower electronic states and Berry phases (96 atoms): 1,337 s on 16 vCPUs (AMD EPYC).", "r²SCAN single points in our DFT code, with a search for lower electronic states and Berry phases (96 atoms): 1,248 s on 16 vCPUs (AMD EPYC).", "PBEsol single points in our DFT code, with a search for lower electronic states and Berry phases (96 atoms): 371 s on 16 vCPUs (AMD EPYC).", "LDA single points in our DFT code, with a search for lower electronic states and Berry phases (96 atoms): 383 s on 16 vCPUs (AMD EPYC).", "r²SCAN+rVV10 single points in our DFT code, with a search for lower electronic states, 3 runs (96 atoms): 77 to 228 s each on 16 vCPUs (AMD EPYC).", "HSE06 single points in our DFT code, with a search for lower electronic states (96 atoms): 88 s on one H100."]}